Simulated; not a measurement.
{"formula": "Bi2MgTe4", "space_group": "R-3m", "property": "spin–orbit splittings at the band edges", "method": {"name": "r²SCAN with spin–orbit coupling", "program": "dft", "known_error": "In our tests on 11 semiconductors with no atom heavier than tellurium, r²SCAN's split-off energies were typically 5% under the measured ones (in Carrier and Wei, arXiv:cond-mat/0403409), while its gaps are usually too narrow, and its spin splittings have had only one test against measurement (Sakano et al., arXiv:1205.3005)."}, "notes": ["The bands, and so the gap, were made self-consistent with spin–orbit coupling, with no atom moved.", "The crystal has an inversion, which with time reversal keeps every level twofold, so no band's spins are split.", "The remaining notes are on the crystal's structure and ground state.", "The ground state's two gaps alone don't show whether spin–orbit coupling has inverted the bands.", "Without spin–orbit coupling, the gap in r²SCAN+rVV10 of a compound of Pb, Bi or Po can be far wider than the real one, as it is in PbTe and Bi₂Te₃.", "With spin–orbit coupling a gap in r²SCAN+rVV10 is usually too narrow, unless the bands are inverted, so it needn't be nearer the real one than the gap without."], "caution": "Some of these results are doubtful; see the notes after them.", "structure": {"cell": {"a": 4.347, "c": 41.814}, "sites": [["Bi", "6c", 0, 0, 0.4224], ["Mg", "3a", 0, 0, 0], ["Te", "6c", 0, 0, 0.1301], ["Te", "6c", 0, 0, 0.2947]], "relaxed_in": "r²SCAN+rVV10", "starting_structure": "a calculated one, made by putting other elements into a structure from the Materials Project or the Crystallography Open Database and relaxing it with the learned potential PET-OMat"}, "values": {"r²SCAN_gap_without_the_coupling_eV": 1.05, "r²SCAN_gap_with_the_coupling_eV": 0.08, "valence_top_at": "Γ", "conduction_bottom_at": "Γ", "valence_spin_splitting_meV": 0, "valence_spin_splitting_coefficient_α_eV_Å": 0, "conduction_spin_splitting_meV": 0, "conduction_spin_splitting_coefficient_α_eV_Å": 0}, "ground_state": {"method": "r²SCAN+rVV10", "program": "dft", "energy_above_hull_meV_per_atom": 9, "magnetic_order": "none"}, "notes_on_the_results": {"notes": ["In so narrow a gap the coupling may have inverted the bands, which this calculation doesn't check.", "Without the coupling, neither edge is a threefold level that lies clear of the other bands, so no split-off energy is given."]}, "run_times": {"this_property": ["r²SCAN single point, 2 runs (7 atoms): 5 s (196 k-points) and 7 s (49 k-points) on 4 vCPUs (AMD EPYC).", "r²SCAN single point with band energies, 3 runs (7 atoms, 49 k-points): from 6 s (bands at 24 k-points) to 28 s (bands at 45 k-points) on 4 vCPUs, summing to 43 s.", "r²SCAN+SOC single point with band energies (7 atoms, 49 k-points, with a search for the band edges over many further k-points): 11 s on 16 vCPUs (AMD EPYC).", "Together these used 6.6 vCPU-minutes."]}}